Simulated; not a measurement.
{"formula": "Y5Co4", "space_group": "C2/m", "property": "altermagnetism and spin splitting", "method": {"name": "r²SCAN", "program": "dft", "known_error": "Its classing of a given order agreed with a second analysis for all 137 antiferromagnets in our tests, so it is as sure as the calculated order and structure."}, "notes": ["The remaining notes are on the crystal's structure and ground state.", "r²SCAN puts the magnetic metals Cr, Fe and Co too low in energy beside many of their compounds, so one that has been made can seem unstable, most of all where that element is among its competing phases.", "r²SCAN can give a metal moments that are too large, or that the real one lacks, and can choose the wrong order."], "caution": "The crystal's structure or ground state is in some doubt; see the notes after the results.", "values": {"is_altermagnet": false, "largest_spin_moment_within_a_sphere_μB": 1.45}, "structure": {"cell": {"a": 10.606, "b": 4.173, "c": 9.501, "beta": 110.38}, "sites": [["Y", "2a", 0, 0, 0], ["Y", "4i", 0.1109, 0, 0.3952], ["Y", "4i", 0.2364, 0, 0.8227], ["Co", "4i", 0.4134, 0, 0.3901], ["Co", "4i", 0.4567, 0, 0.1773]], "relaxed_in": "r²SCAN", "starting_structure": "a calculated one from the Alexandria database"}, "ground_state": {"method": "r²SCAN", "program": "dft", "energy_above_hull_meV_per_atom": 66, "magnetic_order": "antiferromagnetic"}, "notes_on_the_results": {"notes": ["In the calculated order, spins are parallel out to 3.85 Å, and opposed in all of the Co1–Co1 pairs at 4.17 Å and in all of the Co2–Co2 pairs at 4.17 Å. An element's sites are numbered as they come in the structure. The real crystal's pattern can be another.", "It isn't an altermagnet, since a translation takes one spin's atoms to the other's, which makes the two spins' bands the same at every k-point. None of the orders that were searched is one.", "The remaining notes are on the crystal's structure and ground state.", "In its magnetic order, a distortion strains the crystal by up to 0.7% and shifts atoms by up to 0.02 Å, which is averaged out in the structure that is given."]}}